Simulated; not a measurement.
{"formula": "InGeS3", "space_group": "P-31m", "property": "lattice thermal conductivity", "of": {"temperature_K": 600}, "method": {"name": "the phonons' Boltzmann equation with three-phonon, four-phonon and isotope scattering, and wave-like tunnelling between branches, on forces from r²SCAN+rVV10", "program": "The DFT code, phono3py 4.13 and FourPhonon 1.3, with our own scripts for the force constants", "known_error": "In our test of r²SCAN+rVV10 near 300 K on 14 crystals of layers or chains, and none of molecules, it was typically a factor of 1.4 from the measured value, and mostly too high."}, "notes": ["The crystal is taken as perfectly ordered, and any mixing of its elements on one kind of site, as in a solid solution, would usually lower the conductivity, and greatly if their masses differ widely.", "The conductivity is a mean over directions, for the perfect lattice as it is at 0 K, whether or not that survives to this temperature.", "The force constants were fitted to the forces in 96 randomly displaced supercells, with Born charges found by perturbation theory with r²SCAN.", "Across weak bonds the value is the least sure: in three layered crystals, other random supercells moved it by 11 to 24%, and the ratio of the best direction to the worst by up to 37%.", "The strongest bonds set the cubic forces' share, which says little of a loosely held atom.", "The carriers' medians are weighted by the heat that each mode carries, and that of the free path needn't be the product of the other two. These medians follow whichever modes still carry the heat, so more scattering can raise them.", "The carriers' speed along a direction is only its part that way, and the figures that name no direction are of the mean.", "Branches are counted from the lowest at each wavevector.", "The phonons' mesh has 1,089 wavevectors, and a listed mode's share of the heat is that of all its equivalent wavevectors together. The modes nearest Γ also stand for the longer waves that the mesh misses, so their shares, and those of the lowest frequencies, depend on the mesh.", "Tunnelling between branches is in the conductivity, and is left out of the shares of the heat and of the medians.", "The grains' walls are taken to scatter every phonon. The values by axis within one grain have the bulk crystal's tunnelling.", "Wavevectors q are in the reciprocal axes of the conventional cell.", "The remaining notes are on the crystal's structure and ground state.", "The gap in r²SCAN+rVV10 is typically 20 to 30% too narrow, by our tests."], "caution": "Some of these results are doubtful; see the notes after them.", "values": {"conductivity_W_per_m_K": 2.6, "conductivity_by_axis_W_per_m_K": {"a": 3.4, "b": 3.4, "c": 0.92}, "isotopically_pure_conductivity_W_per_m_K": 2.6, "conductivity_in_100_nm_grains_W_per_m_K": 1.9, "conductivity_by_axis_within_one_100_nm_grain_W_per_m_K": {"a": 2.5, "b": 2.5, "c": 0.59}, "frequency_below_which_heat_is_carried_in_100_nm_grains_cm-1": {"50%": 51, "90%": 109}, "percent_of_heat_by_the_lowest_three_branches_in_100_nm_grains": 67, "lattice_thermal_diffusivity_mm2_per_s": 1.4, "isochoric_heat_capacity_MJ_per_m3_K": 1.79, "heat_carriers": {"median_free_path_nm": 28, "median_speed_km_per_s": 2.7, "median_lifetime_ps": 8.6, "percent_of_heat_capacity_that_carries_half_the_heat": 0.93}, "heat_carriers_along_the_best_direction": {"median_speed_km_per_s": 2.5, "median_lifetime_ps": 7.0, "percent_of_heat_capacity_that_carries_half_the_heat": 0.51}, "heat_carriers_along_the_worst_direction": {"median_speed_km_per_s": 1.7, "median_lifetime_ps": 21, "percent_of_heat_capacity_that_carries_half_the_heat": 0.12}, "frequency_below_which_heat_is_carried_cm-1": {"50%": 39, "90%": 102}, "percent_of_heat_by_frequency_cm-1": {"0 to 20": 14, "20 to 40": 37, "40 to 60": 21, "60 to 80": 10, "80 to 100": 7, "100 to 120": 6, "over 120": 4}, "percent_of_heat_by_branch": {"1": 21, "2": 24, "3": 30, "4": 11, "5": 2, "6": 2, "7 to 30": 11}, "modes_that_carry_the_most_heat": [{"branch": 3, "at": "q = (1/11, 0, 1/9)", "equivalent_wavevectors": 12, "frequency_cm-1": 31, "speed_km_per_s": 5.0, "lifetime_ps": 21, "percent_of_heat": 7.4}, {"branch": 3, "at": "q = (1/11, 0, 0)", "equivalent_wavevectors": 6, "frequency_cm-1": 30, "speed_km_per_s": 5.2, "lifetime_ps": 26, "percent_of_heat": 5.3}, {"branch": 1, "at": "q = (1/11, 0, 1/9)", "equivalent_wavevectors": 12, "frequency_cm-1": 16, "speed_km_per_s": 2.3, "lifetime_ps": 45, "percent_of_heat": 3.5}, {"branch": 2, "at": "q = (1/11, 0, 1/9)", "equivalent_wavevectors": 12, "frequency_cm-1": 19, "speed_km_per_s": 2.9, "lifetime_ps": 30, "percent_of_heat": 3.5}, {"branch": 3, "at": "q = (1/11, 0, 2/9)", "equivalent_wavevectors": 12, "frequency_cm-1": 34, "speed_km_per_s": 3.7, "lifetime_ps": 16, "percent_of_heat": 2.5}, {"branch": 2, "at": "q = (1/11, 0, 0)", "equivalent_wavevectors": 6, "frequency_cm-1": 17, "speed_km_per_s": 3.0, "lifetime_ps": 35, "percent_of_heat": 2.5}, {"branch": 2, "at": "q = (1/11, 0, 1/3)", "equivalent_wavevectors": 12, "frequency_cm-1": 34, "speed_km_per_s": 3.9, "lifetime_ps": 16, "percent_of_heat": 2.4}, {"branch": 2, "at": "q = (1/11, 0, 4/9)", "equivalent_wavevectors": 12, "frequency_cm-1": 36, "speed_km_per_s": 4.1, "lifetime_ps": 13, "percent_of_heat": 2.3}], "heat_capacity_weighted_anharmonic_linewidth_percent_of_frequency": 4.5, "cubic_forces_at_classical_thermal_displacements_percent_of_harmonic": 24, "four_phonon_percent_of_heat_carrying_phonons_scattering": 13, "tunnelling_percent_of_conductivity": 8}, "structure": {"cell": {"a": 6.298, "c": 6.549}, "sites": [["In", "2c", "1/3", "2/3", 0], ["Ge", "2e", 0, 0, 0.1782], ["S", "6k", 0.3433, 0, 0.2581]], "relaxed_in": "r²SCAN+rVV10", "starting_structure": "a calculated one from the Alexandria database"}, "ground_state": {"method": "r²SCAN+rVV10", "program": "dft", "energy_above_hull_meV_per_atom": 6, "magnetic_order": "none"}, "notes_on_the_results": {"notes": ["The conductivity would be 16% higher without four-phonon scattering, and 5% lower in the relaxation-time approximation.", "Our own correction for the longest sound waves, which phono3py's mesh samples poorly, gives 10% of the conductivity.", "Tunnelling isn't calculated again for the mean values without four-phonon scattering, with one isotope of each element and in grains, but is held at 0.20 W/(m K).", "By the fitted force constants, the lowest optical mode at Γ is 59 cm⁻¹, moving the atoms mostly along c, with 85% of its kinetic energy on In and 15% on S; and the lowest mode of the waves that double the cell, at A, is 21 cm⁻¹, moving the atoms mostly perpendicular to c, with 43% of its kinetic energy on In, 32% on S and 25% on Ge. Under 40 cm⁻¹ the fit can be off by tens of cm⁻¹, and can hide a weak instability.", "At 600 K its phonons are strongly damped. Heat then also shifts their frequencies, which is left out, and can change the value by a third or more.", "A separate calculation of its harmonic spectrum, by frozen waves, found no imaginary mode at its own wavevectors.", "The remaining notes are on the crystal's structure and ground state.", "The crystal lies 6 meV per atom above another structure of this formula, one from our own calculations in space group R-3."]}, "run_times": {"this_property": ["Drawing of randomly displaced supercells: 1 s on 4 vCPUs (AMD EPYC).", "r²SCAN+rVV10 single point, 90 runs: from 6 s (40 atoms, 2×2×2 k-mesh) to 22 s (50 atoms, 18 k-points) on 16 vCPUs (AMD EPYC), summing to 17 min.", "r²SCAN+rVV10 single point, 10 runs (30 atoms): from 15 s (2×2×2 k-mesh) to 21 s (9 k-points) on 4 vCPUs (AMD EPYC), summing to 2.9 min.", "r²SCAN DFPT permittivity and Born charges with their ground state (10 atoms, 81 k-points, further k-points of its own for the field's response): 16 s on 16 vCPUs (AMD EPYC).", "phono3py and FourPhonon, phonon Boltzmann transport with three-phonon scattering and randomly sampled four-phonon processes, after a fit of force constants to given forces (10 atoms, 1,089 three-phonon q-points): 5.7 min on 16 vCPUs (AMD EPYC).", "Together these used 6.3 vCPU-hours."]}}